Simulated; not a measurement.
{"formula": "TiWO4", "space_group": "P2/m", "property": "phonon spectrum", "method": {"name": "harmonic phonons by finite displacements in r²SCAN+U", "program": "The DFT code for the forces and phonopy 4.13 for the interpolation, with our own scripts for the force constants and sums", "known_error": "In our tests of r²SCAN on magnetic insulators, mostly with a U, the highest optical frequency at Γ, without any longitudinal shift, was typically 1% from the measured one and at worst 35% (17 crystals), and the entropy, which lacks the spins' part, up to 22% too low (4)."}, "notes": ["The force constants are from frozen waves at 12 distinct wavevectors, on a superlattice that is at least 11 Å across.", "Its magnetic state has less symmetry than its space group, as has any distortion that comes with it, which can split modes, and where it makes two kinds of one named point, the softer is listed.", "The LO–TO splitting is from Born charges and ε∞ found by perturbation theory with PBEsol+U, on the crystal as relaxed in PBEsol+U, with a U of 6.2 eV on W, so the longitudinal modes and the highest frequency are less sure than the rest.", "The optical frequencies at Γ are without the shift of the longitudinal modes.", "The sums over the modes are given whether or not the crystal survives to each temperature, and leave out anharmonicity, thermal expansion and the spins' part.", "An instability between the calculated wavevectors could be missed, as could a weak one to a uniform strain.", "The Debye temperature is that of a Debye spectrum with the same mean frequency, and can lie far from the usual one, which rests on the sound waves.", "The dispersion's lines are in the reciprocal axes of the conventional cell, and run from Γ up to the wave that doubles the primitive cell. A point with * is interpolated, which is least sure for the lowest branches, and can make a real mode imaginary. At ζ = 0 the longitudinal modes have their shift for that direction. The moments make some equivalent directions unlike. Each line is only one of those, and its indices don't say which.", "Wavevectors q are in the reciprocal axes of the conventional cell.", "The values leave out spin–orbit coupling.", "The remaining notes are on the crystal's structure and ground state.", "The gap in r²SCAN+U may be too narrow, but a U on Mo or W can also open a gap in a crystal that is really a metal.", "The magnetic orders were compared without spin–orbit coupling, which is strong on W, and can change which is lowest.", "r²SCAN+U can choose the wrong magnetic order, or give one to a crystal that really has none."], "caution": "The crystal's structure or ground state is in some doubt; see the notes after the results.", "structure": {"cell": {"a": 4.703, "b": 2.992, "c": 14.124, "beta": 90.36}, "sites": [["Ti", "1a", 0, 0, 0], ["Ti", "2n", 0.4983, 0.5, 0.1593], ["W", "1h", 0.5, 0.5, 0.5], ["W", "2m", -0.0026, 0, 0.3257], ["O", "2m", 0.2824, 0, 0.4298], ["O", "2m", 0.304, 0, 0.7746], ["O", "2m", 0.315, 0, 0.0956], ["O", "2n", 0.1849, 0.5, 0.9354], ["O", "2n", 0.2157, 0.5, 0.6033], ["O", "2n", 0.212, 0.5, 0.2569]], "relaxed_in": "r²SCAN+U (U = 1.4 eV on Ti and 3 eV on W)", "starting_structure": "a calculated one from the Materials Project"}, "values": {"has_imaginary_modes": false, "highest_frequency_cm-1": 804, "optical_frequencies_at_gamma_cm-1": [70, 80, 94, 111, 123, 131, 136, 139, 152, 161, 180, 187, 187, 228, 239, 245, 255, 264, 268, 270, 293, 334, 336, 344, 371, 374, 386, 388, 389, 395, 396, 422, 424, 443, 446, 449, 453, 470, 493, 499, 524, 546, 596, 601, 642, 672, 754, 780, 782, 785, 792], "highest_longitudinal_frequency_at_gamma_cm-1": 804, "frequencies_at_zone_boundary_cm-1": {"q = (0, 0, 1/2)": [39, 45, 58, 64, 81, 81, 96, 102, 110, 132, 154, 158, 171, 181, 187, 207, 223, 235, 245, 254, 258, 273, 294, 332, 334, 340, 350, 364, 377, 390, 390, 392, 397, 421, 422, 424, 443, 446, 450, 453, 470, 497, 510, 546, 586, 598, 641, 672, 748, 754, 781, 783, 790, 791], "q = (0, 1/2, 1/2)": [49, 84, 90, 115, 129, 140, 149, 150, 151, 165, 165, 172, 214, 229, 249, 253, 256, 275, 280, 284, 293, 298, 306, 308, 319, 322, 324, 381, 391, 393, 431, 436, 451, 454, 457, 468, 470, 481, 482, 484, 499, 509, 523, 530, 553, 557, 575, 582, 665, 672, 685, 686, 691, 692], "q = (1/2, 1/2, 0)": [56, 83, 90, 111, 124, 134, 142, 146, 148, 167, 170, 174, 218, 220, 222, 227, 234, 246, 263, 272, 274, 282, 287, 294, 297, 304, 308, 403, 406, 426, 441, 448, 463, 465, 472, 474, 481, 482, 484, 502, 503, 504, 514, 514, 525, 556, 559, 579, 659, 673, 687, 688, 693, 708], "q = (0, 1/2, 0)": [68, 84, 92, 100, 128, 134, 149, 150, 150, 152, 188, 192, 209, 209, 252, 253, 254, 279, 279, 285, 289, 297, 308, 308, 319, 322, 324, 381, 392, 392, 435, 441, 444, 447, 465, 470, 472, 473, 485, 487, 498, 510, 523, 528, 553, 556, 576, 582, 668, 677, 677, 683, 693, 694], "q = (1/2, 1/2, 1/2)": [69, 87, 90, 98, 122, 130, 140, 147, 147, 149, 192, 200, 208, 212, 216, 220, 237, 250, 264, 273, 277, 279, 289, 290, 297, 304, 308, 404, 406, 426, 440, 448, 462, 466, 473, 475, 479, 483, 485, 500, 503, 506, 511, 511, 531, 556, 567, 570, 669, 672, 674, 689, 701, 705], "q = (1/2, 0, 1/2)": [69, 70, 76, 98, 99, 105, 106, 108, 139, 148, 164, 169, 201, 217, 218, 236, 250, 258, 276, 282, 285, 290, 293, 299, 300, 304, 325, 338, 348, 352, 358, 380, 383, 385, 405, 427, 438, 447, 452, 463, 471, 478, 523, 533, 546, 596, 609, 635, 755, 761, 772, 776, 780, 788], "q = (1/2, 0, 0)": [76, 85, 87, 98, 99, 105, 106, 108, 115, 123, 173, 178, 205, 212, 226, 249, 256, 257, 269, 276, 278, 288, 291, 299, 300, 307, 325, 342, 348, 350, 371, 372, 384, 384, 405, 426, 440, 442, 454, 464, 470, 478, 526, 527, 546, 594, 611, 636, 755, 760, 773, 775, 782, 786]}, "dispersion_cm-1": {"(ζ, 0, 0)": {"ζ = 0": [0, 0, 0, 70, 80, 94, 111, 123, 131, 136, 139, 152, 162, 181, 187, 187, 237, 243, 255, 264, 268, 270, 293, 333, 336, 341, 370, 371, 376, 388, 389, 394, 396, 414, 421, 424, 443, 448, 449, 453, 470, 496, 517, 546, 551, 601, 634, 673, 754, 765, 780, 785, 790, 792], "ζ = 1/4*": [54, 59, 62, 67, 87, 101, 103, 113, 121, 126, 171, 188, 193, 201, 203, 219, 220, 230, 259, 274, 275, 280, 285, 306, 317, 335, 349, 357, 366, 373, 378, 381, 385, 402, 412, 426, 438, 446, 454, 459, 471, 488, 517, 527, 561, 600, 613, 655, 763, 769, 773, 779, 786, 792], "ζ = 1/2": [76, 85, 87, 98, 99, 105, 106, 108, 115, 123, 173, 178, 205, 212, 226, 249, 256, 257, 269, 276, 278, 288, 291, 299, 300, 307, 325, 342, 348, 350, 371, 372, 384, 384, 405, 426, 440, 442, 454, 464, 470, 478, 526, 527, 546, 594, 611, 636, 755, 760, 773, 775, 782, 786]}, "(0, ζ, 0)": {"ζ = 0": [0, 0, 0, 80, 84, 94, 111, 123, 136, 138, 140, 152, 161, 180, 187, 228, 239, 245, 255, 264, 268, 270, 293, 332, 336, 344, 371, 374, 380, 388, 389, 393, 396, 404, 421, 424, 443, 449, 452, 470, 493, 499, 524, 546, 596, 601, 640, 669, 673, 754, 780, 782, 785, 792], "ζ = 1/4*": [72, 76, 87, 98, 120, 122, 150, 173, 174, 186, 199, 209, 216, 219, 222, 246, 251, 259, 270, 272, 284, 292, 303, 305, 325, 348, 350, 353, 360, 389, 400, 407, 412, 424, 436, 443, 460, 467, 477, 490, 496, 500, 517, 536, 561, 580, 596, 610, 665, 703, 742, 743, 744, 754], "ζ = 1/2": [68, 84, 92, 100, 128, 134, 149, 150, 150, 152, 188, 192, 209, 209, 252, 253, 254, 279, 279, 285, 289, 297, 308, 308, 319, 322, 324, 381, 392, 392, 435, 441, 444, 447, 465, 470, 472, 473, 485, 487, 498, 510, 523, 528, 553, 556, 576, 582, 668, 677, 677, 683, 693, 694]}, "(0, 0, ζ)": {"ζ = 0": [0, 0, 0, 70, 80, 94, 111, 123, 131, 136, 140, 152, 162, 180, 187, 187, 229, 242, 245, 255, 267, 268, 293, 330, 336, 338, 350, 371, 375, 387, 388, 395, 396, 420, 421, 424, 443, 446, 449, 453, 470, 497, 510, 546, 581, 601, 640, 673, 737, 754, 781, 785, 792, 804], "ζ = 1/4*": [21, 34, 38, 60, 80, 98, 103, 111, 119, 132, 147, 157, 170, 180, 187, 195, 229, 237, 245, 254, 261, 272, 293, 331, 335, 339, 350, 367, 376, 388, 390, 393, 397, 421, 421, 424, 443, 446, 449, 453, 470, 497, 510, 546, 583, 600, 641, 672, 743, 753, 780, 785, 792, 796], "ζ = 1/2": [39, 45, 58, 64, 81, 81, 96, 102, 110, 132, 154, 158, 171, 181, 187, 207, 223, 235, 245, 254, 258, 273, 294, 332, 334, 340, 350, 364, 377, 390, 390, 392, 397, 421, 422, 424, 443, 446, 450, 453, 470, 497, 510, 546, 586, 598, 641, 672, 748, 754, 781, 783, 790, 791]}}, "density_of_states": {"bin_width_cm-1": 40, "percent_of_modes": [0, 3, 7, 6, 6, 7, 8, 9, 5, 6, 6, 9, 7, 3, 4, 1, 2, 4, 4, 3]}, "mean_frequency_cm-1": 368, "mean_frequency_by_element_cm-1": {"Ti": 272, "W": 168, "O": 443}, "debye_temperature_of_the_mean_frequency_K": 707, "widest_gap_cm-1": 0, "zero_point_energy_meV_per_atom": 68.5, "vibrational_free_energy_meV_per_atom": {"50 K": 68, "100 K": 67, "200 K": 59, "298 K": 44, "600 K": -39, "1000 K": -204}, "vibrational_entropy_J_per_K_mol_atoms": {"50 K": 1.1, "100 K": 4.2, "200 K": 11.6, "298 K": 18.3, "600 K": 33.2, "1000 K": 45.3}, "isochoric_heat_capacity_J_per_K_mol_atoms": {"50 K": 2.4, "100 K": 7.0, "200 K": 14.7, "298 K": 18.8, "600 K": 23.1, "1000 K": 24.2}, "isochoric_specific_heat_at_298_K_J_per_g_K": 0.382, "mean_on_site_force_constant_N_per_m": {"Ti": 275, "W": 425, "O": 211}, "rms_displacement_along_one_axis_at_298_K_Å": {"Ti": 0.079, "W": 0.058, "O": 0.074}, "rms_displacement_along_one_axis_at_0_K_Å": {"Ti": 0.043, "W": 0.027, "O": 0.054}, "rms_displacement_by_axis_at_298_K_Å": {"Ti": {"a": 0.082, "b": 0.072, "c": 0.083}, "W": {"a": 0.055, "b": 0.065, "c": 0.054}, "O": {"a": 0.076, "b": 0.07, "c": 0.076}}}, "ground_state": {"method": "r²SCAN+U", "program": "dft", "energy_above_hull_meV_per_atom": 13, "magnetic_order": "antiferromagnetic"}, "notes_on_the_results": {"notes": ["The zone's boundary is listed only where a wave doubles the cell. The softest mode there has 82% of its kinetic energy on W and 15% on O, and moves the atoms mostly along b.", "The spectrum has no gap wider than 6 cm⁻¹.", "The forces are those of its calculated antiferromagnetic order at 0 K.", "The remaining notes are on the crystal's structure and ground state.", "In its magnetic order, a distortion shifts atoms by up to 0.01 Å, which is averaged out in the structure that is given.", "A U works against bonds between atoms of Mo or W, and favours moments in their place. In this crystal, atoms of Mo or W have moments, and their polyhedra share edges or faces. Not all such neighbours really bond. But if these do, their moments, their couplings and the gap may be false, and a form with shorter bonds may be more stable. An oxide may also seem much more stable than it is: of 36 with such moments, the U lowered the energy above the hull in 28, and by over 100 meV per atom in 11."]}, "run_times": {"this_property": ["r²SCAN+U single point, 367 runs (spin-polarised): from 1.7 min (36 atoms, 192 k-points) to 23 min (72 atoms, 96 k-points) on 16 vCPUs, summing to 58 h.", "PBEsol+U single point, 3 runs (36 atoms, spin-polarised): from 21 s (32 k-points) to 54 s (120 k-points) on 16 vCPUs (AMD EPYC), summing to 96 s.", "PBEsol+U search for the lowest filling of the orbitals (36 atoms, 9 k-points, spin-polarised, light settings): 3.5 min on 4 vCPUs (AMD EPYC).", "PBEsol+U relaxation (36 atoms, 32 k-points, spin-polarised, 9 steps): 48 s on 16 vCPUs (AMD EPYC).", "PBEsol+U single point with band energies, 2 runs (36 atoms, 120 k-points, spin-polarised): 59 s (bands at 14 k-points) and 1.9 min (bands at 134 k-points) on 16 vCPUs (AMD EPYC).", "PBEsol+U DFPT permittivity and Born charges with their ground state (36 atoms, 60 k-points, further k-points of its own for the field's response, spin-polarised): 5.8 min on 16 vCPUs (Intel Xeon).", "phonopy, phonon spectrum and thermal properties from given force constants (18 atoms): 35 s on 4 vCPUs (Intel Xeon).", "phonopy, phonon density of states from given force constants (18 atoms): 14 s on 4 vCPUs (Intel Xeon).", "phonopy, phonon dispersion from given force constants (18 atoms): 2 s on 4 vCPUs (Intel Xeon).", "Together these used 926 vCPU-hours."]}}